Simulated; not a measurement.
{"formula": "RbBi", "space_group": "P2_1/c", "property": "refractive index and optical absorption", "method": {"name": "r²SCAN with spin–orbit coupling, by independent particles, with the shift that would give HSE06's gap without the coupling, and without excitons, local fields or phonons", "program": "dft", "known_error": "In our tests it missed 15 measured gaps of compounds of Tl, Pb or Bi by 0.4 eV on average, mostly too low, and eight refractive indices were 4% too high."}, "notes": ["Each transition is smeared by 0.1 eV, which limits how well an onset is placed.", "The remaining notes are on the crystal's structure and ground state.", "The ground state's band edges weren't searched for again with spin–orbit coupling, so its gap with that may be too wide. The ground state's two gaps alone don't show whether spin–orbit coupling has inverted the bands.", "Without spin–orbit coupling, the gap in r²SCAN+rVV10 of a compound of Pb, Bi or Po can be far wider than the real one, as it is in PbTe and Bi₂Te₃.", "With spin–orbit coupling a gap in r²SCAN+rVV10 is usually too narrow, unless the bands are inverted, so it needn't be nearer the real one than the gap without."], "caution": "The crystal's structure or ground state is in some doubt; see the notes after the results.", "structure": {"cell": {"a": 14.756, "b": 7.439, "c": 13.919, "beta": 113.95}, "sites": [["Rb", "4e", 0.1051, 0.1985, 0.4682], ["Rb", "4e", 0.1556, 0.5772, 0.6869], ["Rb", "4e", 0.3485, 0.6283, 0.0487], ["Rb", "4e", 0.3807, 0.1337, 0.8603], ["Bi", "4e", 0.077, 0.7025, 0.3827], ["Bi", "4e", 0.1048, 0.0684, 0.7313], ["Bi", "4e", 0.3918, 0.1139, 0.1358], ["Bi", "4e", 0.4279, 0.6506, 0.8146]], "relaxed_in": "r²SCAN+rVV10", "starting_structure": "a calculated one from the Materials Project"}, "values": {"refractive_index_at_long_wavelengths": 3.45, "electronic_permittivity": 11.9, "refractive_index_at_589_nm": 2.51, "refractive_index_at_589_nm_by_polarisation": {"along b": 1.94, "at 19° from c": 2.74, "at 43° from a": 2.86}, "birefringence_at_long_wavelengths": 1.117, "birefringence_at_589_nm": 0.919, "abbe_number": null, "onset_of_direct_absorption_at_1_per_μm_eV": 0.69, "onset_above_band_gap_eV": 0.04, "onset_of_direct_absorption_at_10_per_μm_eV": 0.87, "direct_absorption_at_589_nm_per_μm": 37, "efficiency_of_an_ideal_solar_cell_0.5_μm_thick_by_direct_absorption_percent": 20.9}, "ground_state": {"method": "r²SCAN+rVV10", "program": "dft", "energy_above_hull_meV_per_atom": 0, "magnetic_order": "none"}, "notes_on_the_results": {"notes": ["Every transition is moved up by 0.21 eV, which without the coupling would make the least direct gap 0.86 eV, as in HSE06. The coupling narrows r²SCAN's least direct gap by 0.18 eV, to 0.48 eV, which the shift makes 0.69 eV. It narrows r²SCAN's band gap by 0.18 eV, and the same change turns the 0.82 eV in HSE06 into 0.64 eV.", "The polarisations' onsets lie close together: their spread, from where one reaches 1 per μm to where all do, is 0.07 eV.", "Up to 8 eV, the mean ε₂, smoothed by 0.1 eV, has peaks of 8.2 at 0.9 eV, 10 at 1.8 eV and 7.4 at 4.4 eV.", "Light of 589 nm lies above the direct gap, so the index there is the real part of a complex one, which we haven't tested and which can change fast with the wavelength. The mean index doesn't rise from 656 nm to 486, where it is 2.88 and 2.17, so it has no Abbe number.", "Sunlight (AM1.5G) offers 61.1 mA/cm² above the band gap of 0.64 eV, of which a film 500 nm thick on a mirror, with no reflection at its front, absorbs 60.9. With only the radiative loss of a perfect absorber with that gap, a film's efficiency would be 20.9%.", "Without the coupling, by the same functional and shift, absorption would reach 1 per μm at 0.86 eV, which is 0.04 eV above its band gap of 0.82 eV; the spread between polarisations would be 0.19 eV; at 589 nm the absorption would be 35 per μm and the index 3.32; a film's efficiency would be 25.7%.", "The remaining notes are on the crystal's structure and ground state.", "Learned potentials relaxed some other structures of this formula and put them higher, and DFT didn't calculate them, so one may still be lower."]}, "run_times": {"this_property": ["r²SCAN single point (32 atoms, 9 k-points): 22 s on 4 vCPUs (AMD EPYC).", "r²SCAN single point (32 atoms, 32 k-points): 13 s on 16 vCPUs (AMD EPYC).", "r²SCAN single point with band energies, 3 runs (32 atoms, 24 k-points): from 26 s (bands at 22 k-points) to 60 s (bands at 43 k-points) on 16 vCPUs (AMD EPYC), summing to 2.2 min.", "HSE06 single point with band energies (32 atoms, 9 k-points, bands at 10 k-points): 62 s on 32 vCPUs (AMD EPYC).", "r²SCAN+SOC single point with band energies (32 atoms, 12 k-points, with a search for the band edges over many further k-points): 39 s on 16 vCPUs (AMD EPYC).", "r²SCAN+SOC ground state and band symmetries (32 atoms, 16 k-points): 19 min on 16 vCPUs (AMD EPYC).", "r²SCAN+SOC single point with independent-particle optics (32 atoms, 9 k-points, 72-point k-mesh for the optics, 840 bands): 13 min on 16 vCPUs (AMD EPYC).", "r²SCAN single point with independent-particle optics, 2 runs (32 atoms, 420 bands): 1.8 min (32 k-points, 16-point k-mesh for the optics, k·p interpolation between the k-points) and 1.9 min (9 k-points, 72-point k-mesh for the optics) on 16 vCPUs (AMD EPYC).", "Together these used 11 vCPU-hours."]}}